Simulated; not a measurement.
{"formula": "Ba4GaAl3", "space_group": "Pmm2", "property": "Bader charges", "method": {"name": "r²SCAN, with Bader's analysis of the density", "program": "our DFT code", "known_error": "In our tests on over 100 crystals, our DFT code's and VASP's mean charges of an element differed by 0.01 e in the median, and by about 0.3 e at most, in perchlorates, where our DFT code's match a calculation with all the electrons."}, "notes": ["Sites are numbered by element in the order of the structure's list, and are given only where an element's atoms differ by 0.05 e or more.", "A Bader charge is not an oxidation state: in a salt it's usually smaller, and in an alloy it also counts how the atoms share the space.", "Our own script averages the atoms' charges, and gives any maximum of the density on a bond between two like atoms of a non-metal or metalloid to those atoms.", "Electrons between the atoms, as in an electride, count as an atom's unless the density has a maximum there."], "caution": "The crystal's structure or ground state is in some doubt; see the notes after the results.", "values": {"mean_charges_e": {"Ba": 1.07, "Ga": -1.69, "Al": -0.87}, "charges_of_unlike_sites_e": {"Al1": -1.08, "Al2": -0.45, "Al3": -1.08}, "mean_basin_volumes_Å3": {"Ba": 34.8, "Ga": 42.2, "Al": 38.8}}, "structure": {"cell": {"a": 4.629, "b": 5.304, "c": 12.134}, "sites": [["Ba", "1a", 0, 0, 0], ["Ba", "1b", 0, 0.5, 0.491], ["Ba", "1c", 0.5, 0, 0.7072], ["Ba", "1d", 0.5, 0.5, 0.2081], ["Ga", "1a", 0, 0, 0.2978], ["Al", "1b", 0, 0.5, 0.7996], ["Al", "1c", 0.5, 0, 0.3986], ["Al", "1d", 0.5, 0.5, 0.906]], "relaxed_in": "r²SCAN", "starting_structure": "a calculated one from the Alexandria database"}, "ground_state": {"method": "r²SCAN", "program": "our DFT code", "energy_above_hull_meV_per_atom": 63, "magnetic_order": "ferromagnetic"}, "notes_on_the_results": {"notes": ["The remaining notes are on the crystal's structure and ground state.", "DFT often gives a metal weak moments that the real one lacks, so this one's may not be real."]}, "run_times": {"this_property": ["Our DFT code, r²SCAN single point with Bader charges (8 atoms, 288 k-points, spin-polarised): 37 s on 16 vCPUs (AMD EPYC)."]}}